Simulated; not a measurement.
{"formula": "PbMoO4", "space_group": "I4_1/a", "property": "the optical frequencies, with the atoms that move in each", "method": {"name": "lattice dynamics at Γ, starting from the crystal as relaxed in rev-vdW-DF2", "program": "VASP 6.6.1", "run_in": "rev-vdW-DF2", "as_run": ["VASP calculated the vibrations at Γ from displacements in rev-vdW-DF2, for the relaxed crystal."], "in_general": "The harmonic frequencies at the zone centre of the primitive cell are calculated in the ground state's own method and magnetic order, for a metal or an insulator. They leave out the longitudinal shift, anharmonicity and the rest of the zone, so they can't show that a crystal is stable. Against 15 or more crystals' measurements, r²SCAN's and HSE06's highest frequency was typically 2 or 3% off, more if soft. Our DFT code gives the force constants, or VASP the forces on displaced atoms, from which our own scripts take them. The scripts impose the crystal's symmetry and the acoustic sum rule, and find the modes."}, "notes": ["VASP calculated the vibrations at Γ from displacements in rev-vdW-DF2, for the relaxed crystal."], "structure": {"origin_choice": 2, "cell": {"a": 5.464, "c": 12.127}, "sites": [["Pb", "4a", 0, 0.25, 0.125], ["Mo", "4b", 0, 0.25, 0.625], ["O", "16f", 0.1392, 0.0157, 0.7064]], "relaxed_in": "rev-vdW-DF2", "starting_structure": "a measured one from the Crystallography Open Database"}, "values": {"lowest_optical_vibration_at_Γ_in_cm⁻¹": 63, "highest_vibration_at_Γ_without_the_longitudinal_shift_in_cm⁻¹": 855}, "notes_on_the_results": {"notes": ["Optical vibrations at Γ in cm⁻¹, each with the element that has the largest share of its kinetic energy: 63 (×2, 97% Pb), 73 (88% Pb), 73 (43% Pb), 79 (62% Mo), 89 (×2, 40% Pb), 106 (×2, 96% O), 109 (×2, 50% Mo), 172 (100% O), 195 (×2, 82% O), 208 (100% O), 247 (85% O), 289 (×2, 81% O), 308 (100% O), 308 (100% O), 342 (96% O), 347 (×2, 92% O), 360 (96% O), 377 (100% O), 743 (×2, 77% O), 748 (81% O), 749 (×2, 77% O), 766 (75% O), 855 (100% O), 855 (100% O). In a polar crystal these are the transverse frequencies.", "Each element's frequency in cm⁻¹, if one of its atoms moved in every primitive cell, all in step, with the other atoms held, as a root mean square over sites and directions: Pb 68, Mo 381 and O 466. The root mean square of all the frequencies at Γ, with the three acoustic ones as zero, is 412 cm⁻¹."]}, "run_times": {"this_calculation": ["VASP, rev-vdW-DF2 forces in one displaced cell for Γ phonons, 10 runs (12 atoms, 75 k-points): 1.9 to 3.6 min each on 16 vCPUs, summing to 29 min."]}}